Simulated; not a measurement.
{"formula": "VRh6Sb", "space_group": "P4/mmm", "property": "magnetic ground state among collinear orders", "method": {"name": "r²SCAN", "program": "dft", "known_error": "On metals of V to Ni other than oxides and halides in our tests, it told rightly whether a magnet has a net moment or is an antiferromagnet in 82 of 96, made strong magnets' net moments 14% too large on average, and gave moments to 13 of 22 that have no magnetic order. Its competing phases and elements may have used any of our builds. Put on one zero, their energies agreed within 0.13 meV per atom in nine of ten, but about one magnetic run in fifty ended in another state."}, "notes": ["The values leave out spin–orbit coupling."], "structure": {"cell": {"a": 3.848, "c": 7.715}, "sites": [["V", "1a", 0, 0, 0], ["Rh", "1c", 0.5, 0.5, 0], ["Rh", "1d", 0.5, 0.5, 0.5], ["Rh", "4i", 0, 0.5, 0.2343], ["Sb", "1b", 0, 0, 0.5]], "relaxed_in": "r²SCAN", "starting_structure": "a calculated one from the Alexandria database"}, "values": {"magnetic_order": "none", "kind_of_order_is_decided_in_this_method": true, "net_moment_μB_per_formula_unit": 0.0}, "ground_state": {"method": "r²SCAN", "program": "dft", "energy_above_hull_meV_per_atom": 0}, "notes_on_the_results": {"notes": ["No lower state came from starting with parallel spins."]}}